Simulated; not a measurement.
{"formula": "CrAu4", "space_group": "I4/m", "property": "plasma frequency and Fermi velocity", "method": {"name": "r²SCAN", "program": "The DFT code and BoltzTraP2 26.3.1", "known_error": "In our tests on 28 metals, its plasma frequencies missed the measured ones by 13% in the median and were mostly too high, most of all in the magnets Fe and FeSn, at 1.7 and 2.6 times the measured."}, "notes": ["BoltzTraP2 interpolated the bands from 1174 irreducible k-points. The sums over the Fermi surface are at 300 K, without spin–orbit coupling. The plasma frequency is Drude's, unscreened. All electrons are taken to have one mean free path λ, which isn't calculated. Correlations that make electrons heavier are left out.", "These are the figures of the magnetic order that is given, and can change much with that order.", "The remaining notes are on the crystal's structure and ground state.", "r²SCAN can give a metal moments that are too large, or that the real one lacks, and can choose the wrong order."], "caution": "Some of these results are doubtful; see the notes after them.", "structure": {"cell": {"a": 6.432, "c": 4.124}, "sites": [["Cr", "2a", 0, 0, 0], ["Au", "8h", 0.203, 0.397, 0]], "relaxed_in": "r²SCAN", "starting_structure": "a calculated one from the Materials Project"}, "values": {"plasma_frequency_eV": 4.71, "rms_fermi_velocity_1e5_m_per_s": 7.46, "resistivity_times_mean_free_path_1e-16_ohm_m2": 17.7, "lowest_plasma_frequency_eV": 4.39, "highest_plasma_frequency_eV": 5.29, "resistivity_times_mean_free_path_along_best_axis_1e-16_ohm_m2": 13.8, "resistivity_times_mean_free_path_along_worst_axis_1e-16_ohm_m2": 20.6}, "ground_state": {"method": "r²SCAN", "program": "dft", "energy_above_hull_meV_per_atom": 0, "magnetic_order": "antiferromagnetic"}, "notes_on_the_results": {"notes": ["The plasma frequency is 4.39 eV in the ab plane and 5.29 along c, with a root mean square of 4.71.", "The resistivity times λ is 20.6 × 10⁻¹⁶ Ω m² in the ab plane and 13.8 along c, with a harmonic mean of 17.7.", "A check of the slopes at some points suggests that the interpolation makes the plasma frequency about 3% too low."]}, "run_times": {"this_property": ["r²SCAN single point with band energies, 8 runs (10 atoms, 504 k-points, spin-polarised): from 18 s (bands at 162 k-points) to 95 s (bands at 587 k-points) on 16 vCPUs, summing to 5.9 min.", "BoltzTraP2, band interpolation and Boltzmann transport, 4 runs (10 atoms, 10 bands): from 10 s (434 irreducible k-points) to 20 s (1,174 irreducible k-points) on 4 vCPUs, summing to 64 s.", "Together these used 98 vCPU-minutes."]}}